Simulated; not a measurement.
{"formula": "GeS", "space_group": "Pnma", "property": "an insulator's gap by GW with its levels iterated, and r²SCAN's screening held", "method": {"name": "evGW₀, starting from the crystal as relaxed in r²SCAN+rVV10", "program": "VASP 6.6.1; our DFT code", "as_run": ["evGW₀, by VASP on top of our DFT code's G₀W₀, on the structure that r²SCAN+rVV10 relaxed in our DFT code, without spin–orbit coupling or phonons. The levels in G are iterated, while the orbitals and the screening stay r²SCAN's."], "by_quantity": ["band gap, least direct gap: evGW₀"], "in_general": "The quasiparticle levels are put back into the Green's function until they reproduce themselves, while the orbitals and the screening stay r²SCAN's. That suits s and p semiconductors, and fails where r²SCAN's bands are poor. Spin–orbit coupling and phonons are left out. On nine simple solids it missed measured gaps, with phonons' effect removed, by 0.1 eV on average and 0.4 at worst. Our DFT code calculates the first step and VASP the further cycles. Our own scripts extrapolate the first step in plane waves and k-points, add the cycles' change, and interpolate onto denser bands."}, "notes": ["evGW₀, by VASP on top of our DFT code's G₀W₀, on the structure that r²SCAN+rVV10 relaxed in our DFT code, without spin–orbit coupling or phonons. The levels in G are iterated, while the orbitals and the screening stay r²SCAN's."], "caution": "Some of these results are doubtful; see the notes after them.", "values": {"band_gap_by_evGW₀_in_eV": 1.89, "least_direct_gap_by_evGW₀_in_eV": 1.89}, "structure": {"cell": {"a": 10.574, "b": 3.604, "c": 4.424}, "sites": [["Ge", "4c", 0.1244, 0.25, 0.1302], ["S", "4c", 0.3476, 0.25, 0.9902]], "relaxed_in": "r²SCAN+rVV10", "starting_structure": "a measured one from the Crystallography Open Database"}, "notes_on_the_results": {"notes": ["Band gap by evGW₀: 1.89 eV, direct, at Γ. Other k-points, in another valley or along a flat band, lie so near an edge in energy that whether the gap is direct is too close to tell.", "Between the two edge states r²SCAN gives a gap of 1.31 eV, one step of GW from it gives 1.84 and evGW₀ gives 1.89.", "One step keeps only the share Z of the correction, 0.76 at the top and 0.79 at the bottom, and iterating the levels restores part of the rest.", "Convergence: the first step is our DFT code's, extrapolated in its k-mesh and basis, with a remainder that is fitted to higher cutoffs in small cells. What the cycles add to it is VASP's, on 8 k-points with the screening cut off at 100 eV. The numerical error is about ±0.09 eV, its largest part from the first step's extrapolations."], "on_the_method": {"caveats": ["The numerical error is about ±0.09 eV, its largest part from the first step's extrapolations."], "uncertainty_of_the_calculation": {"band gap": "0.09 eV"}}}, "run_times": {"this_calculation": ["Our DFT code, G₀W₀@r²SCAN quasiparticle energies with their ground state, 2 runs (8 atoms, 423 bands, 100 eV screening cutoff): 8.7 min (96 k-points) and 8.8 min (64 k-points) on 16 vCPUs (Intel Xeon).", "Our DFT code, G₀W₀@r²SCAN quasiparticle energies with their ground state, 4 runs (8 atoms, 6 k-points): from 20 s (423 bands, 100 eV screening cutoff) to 8.4 min (1,645 bands, 260 eV screening cutoff) on 4 vCPUs (Intel Xeon), summing to 11 min.", "Our DFT code, r²SCAN+rVV10 single point with band energies (8 atoms, 60 k-points, bands at 39 k-points): 6 s on 4 vCPUs (Intel Xeon)."]}}